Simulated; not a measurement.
{"step": "H in the O vacancy → the vacancy + H on a nearby anion, in a cell of charge +1", "site": "a vacancy of O", "place": "0.8 Å into the amorphous HfO₂ from interface 1, the Ga face, (0001), of GaN under HfO₂", "stack": "HfO₂ on GaN(0001)", "series": ["the reactions of one O vacancy (at O163, a vacancy of O) in a stack of HfO₂ on GaN(0001), by the reagent", "the step H in the O vacancy → the vacancy + H on a nearby anion, in a cell of charge +1, at the O vacancy of amorphous HfO₂ in a stack of HfO₂ on GaN(0001), by its depth at interface 1, the Ga face, (0001), of GaN under HfO₂"], "model": "The clean cell has 263 atoms and is 11.5 × 11.5 Å in the plane. It repeats 13 Å of GaN and 10 Å of amorphous HfO₂, with no vacuum. The cell is a periodic stack of 13 Å of GaN(0001), at its own r²SCAN lattice in the plane, and 10 Å of amorphous HfO₂, of about 9.7 g/cm³. The channel's two faces have 14 Ga–O, 12 N–Hf, 3 N–H and 1 Ga–H bonds. The film has just enough oxygen to close every shell. The learned potentials NEP89 and PET-MAD melted the film and cooled it over about 110 ps, with restraints that kept the faces' chosen bonds, the layers and a small dipole, and kept it from crystallising. It was chosen from several such quenches for a clean gap and a weak field in the channel, in r²SCAN. r²SCAN made and undid 12 defects in it, to let it settle, and relaxed its atoms and its period. A real interface has many local structures, and this is only one model.", "method": "Plane-wave PAW DFT in our DFT code, with waves that fade out about a cutoff of 510 eV and end at 561, the one k-point (¼, ¼, ¼) and 0.01 eV of Gaussian smearing. A model of springs sketched routes for this step, with its possible partners and the sides from which they meet. A learned potential followed those, and proposed 4 routes. The meta-GGA r²SCAN took a single point at each one's top, and relaxed the ends of each, with all atoms free in a fixed lattice. It ran a climbing-image nudged elastic band of five inner images on 2 of them, and the one with about the lowest top is given, with a preference for the named bonds and for low ends. The screened hybrid HSE06 then relaxed that route's ends and band again. The values in the double range-separated hybrid HISS are single points on HSE06's structures. A charge's periodic images are removed by this study's own solution of Komsa and Pasquarello's model for layered dielectrics. A band edge is the bulk's in the same functional, lined up by the potential in its layer. Every functional's start, top and end were solved with a search for lower electronic states. This is one step at one site of one model, and another mechanism can be lower. The energies have no vibrations, tunnelling or temperature.", "known_errors": "Against 10 measured activation energies of H₂'s reaction with dangling bonds and of the H's loss, with zero-point terms, HSE06 was 0.35 eV off on average (16% of their size). That missed our marks, but beat predicting no change between like cases. The others' mean misses were: HISS 0.36 eV (17%), r²SCAN 0.39 eV (18%). At the Si and Ge of a channel, its barriers counted from H₂ in the gas were on average 0.33 eV too low (21%), and its energies to free an H atom 0.48 eV too high (18%). Some of the measured barriers count from H₂ dissolved in the oxide, which could move that first error by 0.1 eV (6%) either way. Those are all in Si, SiGe, SiC or SiO₂, and no other material's, passivant's or step's energy was checked. In 162 cases drawn at random, a wider search from another seed found a top over 0.1 eV lower in r²SCAN for 11, by up to 1.05 eV (65% of its barrier). In 124 cases, VASP's r²SCAN barrier on the same structures differed by 0.01 eV on average (0.9%).", "notes": ["In r²SCAN another route's end, with the products placed otherwise, lies 0.82 eV under this one's, so the barrier from there is that much higher."], "conventions": "The reaction energy is the end's less the start's. Each is this route's own local minimum, with the reactants or the products side by side, and their lowest form can lie well under it. Atoms keep their numbers in the clean stack, but for added ones and the site's own H, which follow those, and z runs across the layers. Each near atom is given in one periodic image, so a bond may cross the cell's edge. An IAO charge is an atom's charge in our DFT code's intrinsic atomic orbitals. This thin cell's gap is wider than the bulk's, so it can hold a carrier on atoms that it would leave in a thick layer.", "bonds_in_HSE06": {"broken": ["Ga148–H264", "Hf223–H264"], "formed": ["Ga148–Hf223", "Ga148–Hf224", "O247–H264"]}, "barrier_eV": {"HSE06": 1.98, "HISS": 2.25, "r²SCAN": 1.97}, "reverse_barrier_eV": {"HSE06": 0.71, "HISS": 0.83, "r²SCAN": 0.59}, "reaction_energy_eV": {"HSE06": 1.27, "HISS": 1.42, "r²SCAN": 1.38}, "agreement_of_the_functionals": {"spread_of_the_barrier": "0.28 eV, or 14% of HSE06's barrier", "all_give_the_reaction_energy_one_sign": true}, "paths": {"HSE06": {"distance_along_it_angstrom": [0.0, 0.51, 1.11, 1.72, 2.11, 2.48, 2.93], "uncorrected_energy_eV": [0.0, 0.07, 0.72, 1.98, 1.47, 1.31, 1.27], "lengths_angstrom": {"Ga148–Hf223": [3.51, 3.48, 3.34, 3.24, 3.17, 3.15, 3.12], "Ga148–Hf224": [3.52, 3.45, 3.28, 3.19, 3.13, 3.09, 3.08], "Ga148–H264": [1.74, 1.73, 1.86, 2.27, 2.58, 2.85, 3.0], "Hf223–H264": [2.25, 2.28, 2.46, 2.63, 2.79, 2.92, 2.97], "Hf224–H264": [2.23, 2.24, 2.17, 2.09, 2.2, 2.37, 2.45], "O247–H264": [2.86, 2.64, 2.1, 1.35, 1.0, 0.98, 0.97]}}, "r²SCAN": {"distance_along_it_angstrom": [0.0, 0.56, 1.11, 1.71, 2.13, 2.56, 2.81], "uncorrected_energy_eV": [0.0, 0.11, 0.78, 1.96, 1.51, 1.39, 1.38], "lengths_angstrom": {"Ga148–Hf223": [3.49, 3.45, 3.33, 3.22, 3.15, 3.12, 3.11], "Ga148–Hf224": [3.51, 3.42, 3.27, 3.18, 3.11, 3.07, 3.07], "Ga148–H264": [1.73, 1.72, 1.87, 2.27, 2.61, 2.9, 2.99], "Hf223–H264": [2.25, 2.31, 2.47, 2.65, 2.83, 2.96, 2.98], "Hf224–H264": [2.23, 2.25, 2.16, 2.09, 2.23, 2.4, 2.44], "O247–H264": [2.9, 2.59, 2.06, 1.35, 1.01, 0.98, 0.98]}}}, "hydrogen's_vibrations_in_r²SCAN": {"moving_atoms_with_all_others_held": ["H264"], "harmonic_modes_per_cm": {"start": [681, 1017, 1445], "top": ["1381i", 962, 1396], "end": [589, 824, 3418]}, "zero_point_energy_to_add_eV": {"barrier": {"H": -0.049, "D": -0.034}, "reverse_barrier": {"H": -0.153, "D": -0.108}, "reaction_energy": {"H": 0.105, "D": 0.074}}}, "rates": {"about": "Estimates as (kT/h) exp(−barrier/kT), with any zero-point term above, and with no entropy or tunnelling. They are for atoms that already lie as at that end, so the supply of a reactant isn't in them. A barrier under 0.15 eV has none, nor has a path with no top between its ends, or an end that is held or that lies over a dip. The isotope ratio is from the harmonic partition functions of the modes above. An error of 0.1 eV is a factor of 18 at 125 °C, and of 6 at 400 °C.", "forward at 125 °C": {"log10_per_second": {"HSE06": -11.5, "HISS": -14.9, "r²SCAN": -11.4}, "spread_in_decades": 3.5, "rate_over_that_with_D_for_every_moving_H": 1.7}, "forward at 400 °C": {"log10_per_second": {"HSE06": -1.3, "HISS": -3.3, "r²SCAN": -1.2}, "spread_in_decades": 2.1, "rate_over_that_with_D_for_every_moving_H": 1.5}, "reverse at 125 °C": {"log10_per_second": {"HSE06": 5.9, "HISS": 4.3, "r²SCAN": 7.4}, "spread_in_decades": 3.1, "rate_over_that_with_D_for_every_moving_H": 4.2}, "reverse at 400 °C": {"log10_per_second": {"HSE06": 9.0, "HISS": 8.1, "r²SCAN": 9.9}, "spread_in_decades": 1.8, "rate_over_that_with_D_for_every_moving_H": 2.5}}, "electrons_in_HSE06": {"gap of GaN, eV": 3.21, "start": {"iao_charges": {"H264": -0.26, "Ga148": 0.74, "Hf224": 1.5, "Hf223": 1.5, "O247": -0.76}, "localised orbitals over the valence edge of GaN": [{"eV": 4.28, "spin": "both", "filling": 0.0, "largest_shares": {"Hf223": 0.12, "Hf224": 0.12, "H264": 0.11, "O219": 0.04}}]}, "top": {"iao_charges": {"H264": 0.15, "Ga148": 0.42, "Hf224": 1.43, "Hf223": 1.48, "O247": -0.76}, "localised orbitals over the valence edge of GaN": [{"eV": 0.06, "spin": "both", "filling": 1.0, "largest_shares": {"H264": 0.2, "O247": 0.14, "Ga148": 0.12, "N130": 0.07}}, {"eV": 4.12, "spin": "both", "filling": 0.0, "largest_shares": {"Hf224": 0.17, "Hf223": 0.12, "H264": 0.1, "Ga148": 0.06}}]}, "end": {"iao_charges": {"H264": 0.38, "Ga148": 0.24, "Hf224": 1.45, "Hf223": 1.46, "O247": -0.74}, "localised orbitals over the valence edge of GaN": [{"eV": 0.58, "spin": "both", "filling": 1.0, "largest_shares": {"Ga148": 0.28, "Hf224": 0.09, "N121": 0.08, "N130": 0.08}}, {"eV": 4.22, "spin": "both", "filling": 0.0, "largest_shares": {"Hf224": 0.13, "Hf223": 0.12, "Ga148": 0.06, "O219": 0.03}}]}}, "ends_in_HSE06": {"start": [{"atom": "H264", "bonds_angstrom": {"Ga148": 1.744, "Hf224": 2.23, "Hf223": 2.245}, "bond_angles_degrees": [105.0, 122.5, 124.2]}, {"atom": "Ga148", "bonds_angstrom": {"H264": 1.744, "N133": 1.914, "N121": 1.917, "N130": 1.919}, "bond_angles_degrees": [100.6, 102.5, 108.8, 113.9, 114.2, 115.0]}, {"atom": "Hf224", "bonds_angstrom": {"O229": 1.95, "O247": 2.002, "O160": 2.018, "O159": 2.065, "H264": 2.23, "O219": 2.233}}, {"atom": "Hf223", "bonds_angstrom": {"O176": 1.915, "O151": 2.04, "O235": 2.065, "O152": 2.089, "O219": 2.145, "H264": 2.245}}, {"atom": "O247", "bonds_angstrom": {"Hf224": 2.002, "Hf181": 2.104, "Hf172": 2.155}, "bond_angles_degrees": [98.4, 113.4, 148.1]}], "end": [{"atom": "H264", "bonds_angstrom": {"O247": 0.972}}, {"atom": "Ga148", "bonds_angstrom": {"N133": 2.002, "N121": 2.006, "N130": 2.021, "Hf224": 3.08, "Hf223": 3.124}}, {"atom": "Hf224", "bonds_angstrom": {"O229": 1.968, "O159": 2.005, "O160": 2.008, "O247": 2.153, "O219": 2.25, "Ga148": 3.08}}, {"atom": "Hf223", "bonds_angstrom": {"O176": 1.953, "O151": 2.039, "O235": 2.081, "O152": 2.096, "O219": 2.141, "Ga148": 3.124}}, {"atom": "O247", "bonds_angstrom": {"H264": 0.972, "Hf224": 2.153, "Hf172": 2.282, "Hf181": 2.314}, "bond_angles_degrees": [90.0, 93.4, 95.5, 108.8, 126.6, 148.2]}]}, "near_atoms_in_HSE06_angstrom": {"start": {"H264": [0.25, -0.81, -0.75], "O247": [-1.17, 0.41, 1.42], "Hf224": [-1.62, -1.25, 0.38], "Ga148": [0.32, -0.63, -2.48], "O219": [0.11, -1.86, 1.64], "Hf223": [1.89, -1.78, 0.43], "O241": [1.1, 2.34, 1.11], "O160": [-2.83, 0.02, -0.62], "O164": [-1.08, 2.6, -0.51], "O235": [2.6, -0.23, 1.59], "Hf172": [-0.91, 2.54, 1.42], "N133": [0.75, 1.19, -2.89], "Hf181": [-0.97, -0.47, 3.32], "N130": [-1.45, -1.18, -2.98], "Hf185": [1.82, 1.3, 2.75], "O199": [-0.38, 1.63, 3.3], "O229": [-2.64, -1.91, 1.9], "O159": [-2.02, -3.08, -0.49], "Ga145": [-2.8, 0.13, -2.5], "N121": [1.69, -1.88, -2.97], "O151": [1.43, -3.55, -0.48], "O232": [-2.9, 2.56, 1.97], "Hf228": [-3.95, 1.45, 0.5], "Ga144": [-1.91, -3.01, -2.42], "O209": [-2.81, -0.18, 3.96], "O193": [-4.37, 0.42, 2.18], "Hf201": [-3.07, -4.09, 1.0]}, "top, those over 0.1 Å from the start": {"H264": [0.0, 0.0, 0.0], "O247": [-0.69, 0.37, 1.1], "Hf224": [-1.63, -1.28, 0.25], "Ga148": [0.32, -0.58, -2.18], "O219": [0.12, -1.96, 1.61], "O164": [-1.05, 2.71, -0.55], "Hf181": [-0.98, -0.56, 3.18], "O199": [-0.49, 1.56, 3.21], "O229": [-2.53, -1.74, 1.91], "O232": [-2.85, 2.4, 1.92]}, "end, those over 0.1 Å from the start": {"H264": [0.03, 0.52, 0.61], "O247": [-0.78, 0.47, 1.15], "Hf224": [-1.55, -1.31, 0.21], "Ga148": [0.34, -0.66, -2.13], "O164": [-1.04, 2.75, -0.53], "Hf172": [-0.91, 2.74, 1.4], "Hf181": [-1.02, -0.52, 3.23], "O199": [-0.49, 1.64, 3.23], "O229": [-2.48, -1.62, 1.92], "O232": [-2.84, 2.41, 1.93], "Hf201": [-3.09, -4.16, 0.91]}}, "other_routes_in_r²SCAN": ["Its top lies 0.10 eV over the given one's."], "run_times": ["r²SCAN relaxation in our DFT code (263 atoms): 176 s on 16 vCPUs (AMD EPYC).", "r²SCAN single point with a search for lower states in our DFT code, 4 runs (263 atoms): 182 to 363 s each on 32 vCPUs (AMD EPYC, Intel Xeon).", "sketches of the reaction's routes from a model of springs: 3 s on 2 vCPUs (Intel Xeon).", "searches for saddles and their ends with a learned potential, and not DFT (263 atoms): 26 s on one shared H100.", "r²SCAN single point in our DFT code, 4 runs (263 atoms): 74 to 217 s each on 16 vCPUs (AMD EPYC, Intel Xeon).", "r²SCAN relaxation of a reaction's end in our DFT code, 8 runs (263 atoms): 189 to 387 s each on 16 vCPUs (AMD EPYC, Intel Xeon, Intel Xeon 6975P-C).", "r²SCAN elastic band in our DFT code, 2 runs (263 atoms): 433 to 1,122 s each on 32 vCPUs (AMD EPYC, AMD EPYC 9755).", "HSE06 relaxation in our DFT code (263 atoms): 33 s on one H200.", "HSE06 single point with a search for lower states in our DFT code, 4 runs (263 atoms): 1,140 to 5,066 s each on 32 vCPUs (AMD EPYC, Intel Xeon).", "HSE06 relaxation of a reaction's end in our DFT code, 2 runs (263 atoms): 374 to 397 s each on 32 vCPUs (Intel Xeon).", "HSE06 elastic band in our DFT code (263 atoms): 2,135 s on 60 vCPUs (AMD EPYC).", "HISS single point with a search for lower states in our DFT code, 4 runs (263 atoms): 1,272 to 1,489 s each on 32 vCPUs (AMD EPYC).", "r²SCAN displacements of hydrogen in our DFT code, 3 runs (263 atoms): 387 to 645 s each on 16 vCPUs (AMD EPYC, Intel Xeon)."]}